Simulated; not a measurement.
{"material": "amorphous W₅₃B₃₇N₅Ta₅", "nominal_atomic_percent": {"B": 37.0, "N": 5.0, "Ta": 5.0, "W": 53.0}, "how_its_cells_were_made": "The learned potential PET-MAD-S 1.6 cooled 6 melts of about 100 atoms (starting temperature 4400 to 4500 K) at 120 K/ps, with its pressure corrected to DFT's, to 45% of their starting temperature, and then to 300 K in a few ps. VASP, in r²SCAN at one k-point, without spin, then relaxed each glass's atoms and volume at 0 K. Springs keep nitrogen atoms from pairing while a cell is hot, so a real melt might lose that nitrogen as gas. So fast a quench leaves more disorder than a real glass has, and the composition may really crystallise or unmix.", "cells": 6, "density": {"method": "The volume that VASP's r²SCAN gave after the learned potential's quench.", "known_error": "Against 31 measured amorphous metals it was 3% high on average, and its root-mean-square error in a change was 9%.", "g_per_cm3": 15.3}, "resistivity": {"method": "Calculated by the Kubo–Greenwood formula, in r²SCAN without spin, by our plane-wave PAW DFT code, at 500 eV on a shifted 3×3×3 mesh. The formula's delta function is broadened to a half-width of 0.1 eV at 1/e of its height. The cells' conductivities are averaged over the axes and then over the cells. The structure is VASP's relaxed one, with no thermal motion, so the temperature enters only by the Fermi function. Spin–orbit coupling, localisation beyond the cell, and a real sample's impurities, voids and surfaces are left out.", "known_error": "It narrowly missed our bar on 93 measured amorphous metals with under 40% of Mn, Fe and Co. It was about 10% low on average, and the root-mean-square error of the logarithm was 26% (32% among films), against 53% for one constant. By a split made afterwards, the 71 that are based on transition metals give 21% against 28%, with 83% of clearly different pairs in the right order, where our bar is 85%. All ten that measure over 300 µΩ cm came out at 0.4 to 0.7 of that. Only one of the 93 held nitrogen, and none was a boride or phosphide of an early transition metal.", "numerical_tests": "In tests on other cells, a 4×4×4 mesh moved seven resistivities by −2 to +7%. In PBEsol, 200 atoms moved three glasses' by about 1%, and raised a better conductor's by 19%. Our own sum on VASP's matrix elements agreed within 3% in three cells, in r²SCAN and PBEsol.", "cautions": ["Some of these results are doubtful; see the notes after them."], "at_300_k_microohm_cm": 176.0, "its_standard_error_over_the_cells": 8.0, "by_cell_microohm_cm": {"1": 159.0, "2": 175.0, "3": 167.0, "4": 186.0, "5": 163.0, "6": 213.0}, "at_other_broadenings_microohm_cm": {"0.05 eV": 193.0, "0.2 eV": 170.0, "0.4 eV": 162.0}, "notes_on_the_results": {"cautions": ["In cells 2, 4 and 6, the program found no broadening at which the conductivity is level at 300 K.", "Among the checked alloys that were calculated at 100 to 200 µΩ cm, one constant did as well as this method (22%), so a small difference from another such alloy may not be real."]}}, "thermal_conductivity": {"method": "The electrons' part is from the same Kubo–Greenwood sums, in r²SCAN without spin, by our plane-wave PAW DFT code. The vibrations' part is by the harmonic theory of Allen and Feldman, in r²SCAN without spin, by our plane-wave PAW DFT code. That relaxed the atoms of cells 1 and 2 again, and found the force constants by perturbation theory, at 500 eV and Γ with the levels smeared by 0.2 eV. They were interpolated to 4×4×4 wavevectors, and the theory's delta function was given a standard deviation of 0.61 to 0.65 meV. The structure is frozen at every temperature. Anharmonicity and the long free paths of sound waves are left out.", "known_error": "It failed our check on 17 totals from laboratories, with a root-mean-square error of the logarithm of 44%, against 42% for a guess from one resistivity for all. Without one paper's three Fe–Sn films, whose values are indirect, those are 27 and 39%. By a split made afterwards, the seven non-magnetic ones, all bulk glasses of Zr or Pd, give 9 and 15%, but are too few to judge by. The electrons' part has the resistivity's error. In five non-magnetic glasses the vibrations' part was 0.4 to 0.8 of what the measured total leaves after the Wiedemann–Franz law. Only room temperature was compared.", "total_at_300_k_w_per_m_k": 4.66, "electrons_part_at_300_k_w_per_m_k": 4.13, "their_lorenz_number_v2_per_k2": 2.42e-08, "vibrations_part_at_300_k_w_per_m_k": 0.52, "total_by_temperature_w_per_m_k": {"100 K": 1.82, "150 K": 2.56, "200 K": 3.27, "250 K": 3.96, "300 K": 4.66, "400 K": 6.05, "500 K": 7.47, "600 K": 8.91}}, "thermopower": {"method": "The same Kubo–Greenwood sums, in r²SCAN without spin, by our plane-wave PAW DFT code.", "known_error": "It isn't converged in the mesh or the broadening, and halving or doubling that flipped its sign in about a third of 270 alloys. In three papers' nine glasses, eight of them based on Ca or Ga, its sign was right, and its root-mean-square error was 4 µV/K, against 6 for guessing zero. It didn't follow their changes with composition.", "at_300_k_microvolt_per_k": -3.3, "its_standard_error_over_the_cells": 4.0, "at_other_broadenings_microvolt_per_k": {"0.05 eV": -4.4, "0.2 eV": -2.6}}, "density_of_states": {"method": "Our sums over the same levels, in r²SCAN without spin, by our plane-wave PAW DFT code, each broadened by exp(−x²/s²) with s = 0.15 eV, and counting both spins.", "known_error": "It wasn't checked against measurements. A measured Sommerfeld coefficient is larger than the bare one, by the electrons' coupling to vibrations and spins.", "at_the_fermi_level_per_ev_and_atom": 0.39, "bare_sommerfeld_coefficient_mj_per_k2_and_mole_of_atoms": 0.91, "by_depth_below_the_fermi_level_per_ev_and_atom": {"0.5 eV": 0.41, "1 eV": 0.45, "1.5 eV": 0.52, "2 eV": 0.59, "2.5 eV": 0.65, "3 eV": 0.69, "3.5 eV": 0.73, "4 eV": 0.69, "4.5 eV": 0.65, "5 eV": 0.53, "5.5 eV": 0.44, "6 eV": 0.38, "6.5 eV": 0.35, "7 eV": 0.32, "7.5 eV": 0.31, "8 eV": 0.26}}, "thermodynamics": {"method": "Our harmonic sums over the modes of cells 1 and 2, in r²SCAN without spin, by our plane-wave PAW DFT code, at constant volume and with no part for electrons or spins.", "known_error": "They weren't checked against measurements. They leave out anharmonicity, expansion, the glass transition and the configurational entropy.", "heat_capacity_j_per_g_k": {"100 K": 0.098, "150 K": 0.128, "200 K": 0.151, "250 K": 0.167, "300 K": 0.179, "400 K": 0.195, "500 K": 0.204, "600 K": 0.21}, "vibrational_entropy_at_300_k_j_per_k_and_mole_of_atoms": 24.8, "zero_point_energy_mev_per_atom": 58.4}, "run_times": ["r²SCAN ground state and Kubo–Greenwood sums in our DFT code, 6 runs (98 to 102 atoms): 120 to 159 s each on 16 vCPUs (AMD EPYC).", "r²SCAN relaxation, perturbation theory and Allen–Feldman sums in our DFT code, 2 runs (98 to 102 atoms): 380 to 425 s each on 16 vCPUs (AMD EPYC)."]}